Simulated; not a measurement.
{"formula": "CsFeCl4", "space_group": "Pnma", "property": "band gap", "method": {"name": "HSE06, without phonons or spin–orbit coupling", "program": "dft", "known_error": "In our tests on 44 magnetic insulators of 3d metals, HSE06 missed the measured gap, mostly an edge of absorption, by 0.7 eV on average, and was usually too wide."}, "notes": ["Excitations within a partly filled d shell can absorb light far below this gap.", "The remaining notes are on the crystal's structure and ground state.", "r²SCAN+U+rVV10 can choose the wrong magnetic order, or give one to a crystal that really has none."], "structure": {"cell": {"a": 11.643, "b": 7.02, "c": 9.254}, "sites": [["Cs", "4c", 0.1796, 0.25, 0.173], ["Fe", "4c", 0.0726, 0.25, 0.6926], ["Cl", "4c", 0.2281, 0.25, 0.5567], ["Cl", "4c", 0.4111, 0.25, 0.9311], ["Cl", "8d", 0.0824, -0.0013, 0.8353]], "relaxed_in": "r²SCAN+U+rVV10 (U = 2.5 eV on Fe)", "starting_structure": "a measured one from the Crystallography Open Database"}, "values": {"band_gap_eV": 3.7, "gap_type": "direct", "valence_top_at": "Γ", "conduction_bottom_at": "Γ", "least_direct_gap_eV": 3.7, "sizes_of_the_largest_moments_within_atomic_spheres_μB": {"Fe": 3.93, "Cl": 0.14}}, "ground_state": {"method": "r²SCAN+U+rVV10", "program": "dft", "energy_above_hull_meV_per_atom": 9, "band_gap_eV": 2.83, "magnetic_order": "antiferromagnetic"}, "run_times": {"this_property": ["HSE06 single point with band energies (24 atoms, 12 k-points, bands at 6 k-points, spin-polarised): 92 s on 32 vCPUs (AMD EPYC)."]}}